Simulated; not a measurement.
{"formula": "Ti3Rh2Cu", "space_group": "Cmmm", "property": "electric field gradients and quadrupole couplings", "method": {"name": "r²SCAN", "program": "dft", "known_error": "In our tests on 74 crystals, 83 quadrupole couplings of various elements lay typically 10% from the measured ones, and within 25% four times in five, though small ones can be far off."}, "notes": ["The gradients are for atoms at rest. Vzz is the tensor's principal value of largest size. A coupling is the size of eQVzz/h, for the isotope's tabulated quadrupole moment Q (Stone, IAEA, INDC(NDS)-0833, 2021). A site's number counts its element's sites in the structure's order."], "caution": "Some of these results are doubtful; see the notes after them.", "values": {"sites": {"Ti1": {"Vzz_1e21_V_per_m2": -1.79, "asymmetry": 0.22, "isotope": "49Ti", "quadrupole_coupling_size_MHz": 10.7, "highest_NQR_line_MHz": 2.27}, "Ti2": {"Vzz_1e21_V_per_m2": -0.66, "asymmetry": 0.42, "isotope": "49Ti", "quadrupole_coupling_size_MHz": 3.94, "highest_NQR_line_MHz": 0.829}, "Rh": {"Vzz_1e21_V_per_m2": -1.89, "asymmetry": 0.43}, "Cu": {"Vzz_1e21_V_per_m2": -2.74, "asymmetry": 0.06, "Vzz_axis": "along c", "isotope": "63Cu", "quadrupole_coupling_size_MHz": 14.6, "highest_NQR_line_MHz": 7.28}}}, "structure": {"cell": {"a": 4.368, "b": 13.214, "c": 3.029}, "sites": [["Ti", "2a", 0, 0, 0], ["Ti", "4i", 0, 0.3367, 0], ["Rh", "4j", 0, 0.1686, 0.5], ["Cu", "2c", 0.5, 0, 0.5]], "relaxed_in": "r²SCAN", "starting_structure": "a calculated one from the Alexandria database"}, "ground_state": {"method": "r²SCAN", "program": "dft", "energy_above_hull_meV_per_atom": 42, "magnetic_order": "none"}, "notes_on_the_results": {"notes": ["By Löwdin's projections, Cu's d orbitals hold 9.66 electrons, and dxy + dx²−y² − (dxz + dyz)/2 − dz² is 0.00, with z along the axis of Vzz. These counts move charge from anions to cations, so they compare only between sites with like neighbours, and to about 0.03 electron. A positive imbalance makes Vzz more positive, but uneven p orbitals, which aren't counted, often outweigh it.", "At Ti1, Ti2 and Rh, a coarser mesh of k-points may change the gradient by up to a quarter, or by 0.04 × 10²¹ V/m² where it is small."]}, "run_times": {"this_property": ["r²SCAN single point with electric field gradients (6 atoms, 4,480 k-points): 22 s on 16 vCPUs (AMD EPYC).", "r²SCAN single point with electric field gradients (6 atoms, 2,112 k-points): 38 s on 4 vCPUs (Intel Xeon).", "r²SCAN single point (6 atoms, 1,080 k-points): 33 s on 4 vCPUs (Intel Xeon).", "Together these used 11 vCPU-minutes."]}}